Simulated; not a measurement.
{"formula": "TbAl2Si2", "space_group": "P-3m1", "property": "optical response and colour of a metal", "method": {"name": "r²SCAN", "program": "our DFT code", "known_error": "In our tests on 21 metals, its reflectance near 633 nm missed the measured one by 4 percentage points in the median, but by 19 to 28 in copper, TiN and AuAl₂, and in an earlier test by 38 in VN."}, "notes": ["The spectrum is that of independent particles, without local fields or spin–orbit coupling. The free electrons' damping isn't calculated, but taken as 0.1 eV. The transitions between bands are smeared by 0.1 eV, and their lifetimes, which would smooth peaks and dips, are left out.", "A reflectance is a flat surface's at normal incidence, and the colour is that of its mirror reflection in daylight. They and ε are means over polarisations. The film is free-standing and has that mean ε, and the sunlight is AM1.5G. The sphere is far smaller than the wavelength, and a value for a range is a mean over photon energy. The dip is the lowest clear local minimum from 390 to 750 nm, and its place is only rough.", "The 4f electrons of Tb are held in the core, so every transition from or to them is missing.", "The lowest plasmon is taken as the first energy at which ε₁ rises through zero with an ε₂ under 2, or under 5 if that zero is sharp. The strongest peak of energy loss can lie far higher. Over 8 eV ε₁ often grazes zero, so the plasmon can be many eV wide, and another zero could have counted. Its energy hasn't been tested against measurement.", "The remaining notes are on the crystal's structure and ground state.", "Tb is calculated as trivalent, with its 4f electrons held in the core, so their moment and levels are left out. Its PAW file is pslibrary's, regenerated with an added f projector that was set by agreement with VASP."], "values": {"unscreened_plasma_energy_of_free_electrons_eV": 4.71, "least_unscreened_plasma_energy_over_polarisations_eV": 1.71, "polarisation_of_plasmon_and_onset": "across c", "lowest_plasmon_eV": 15.57, "interband_onset_eV": null, "reflectance_percent": {"450 nm": 48, "550 nm": 46, "633 nm": 45, "650 nm": 45}, "permittivity_at_633_nm": {"ε1": 6.7, "ε2": 15}, "dip_in_reflectance": {"wavelength_nm": 600, "reflectance_percent": 45}, "interband_ε2": {"0.5 eV": 7.5, "0.75 eV": 12, "1 eV": 19, "1.25 eV": 19, "1.5 eV": 16, "2 eV": 15, "3 eV": 18, "5 eV": 12}, "colour_CIELAB": {"L*": 73, "a*": 0, "b*": -2, "C*": 2}, "sunlight_absorbed_by_an_opaque_piece_percent": 48, "daylight_through_a_10_nm_film_percent": 27, "width_of_hyperbolic_range_eV": 0.6, "absorption_of_a_small_sphere_in_water_um2_per_um3": {"400 to 700 nm": 12, "700 to 1350 nm": 6.9}, "mean_interband_ε2_from_800_to_2500_nm": 16}, "structure": {"cell": {"a": 4.178, "c": 6.629}, "sites": [["Tb", "1a", 0, 0, 0], ["Al", "2d", "1/3", "2/3", 0.3578], ["Si", "2d", "1/3", "2/3", 0.7382]], "relaxed_in": "r²SCAN", "starting_structure": "a measured one from the Crystallography Open Database"}, "ground_state": {"method": "r²SCAN", "program": "our DFT code", "energy_above_hull_meV_per_atom": 0, "magnetic_order_without_4f_moments": "none"}, "notes_on_the_results": {"notes": ["The free electrons' plasma energy is 4.71 eV (5.6 across c and 1.7 along c). The plasmon is given for light polarised across c, where the crystal conducts best. That polarisation's ε₁ first rises through zero at 1.36 eV, but with an ε₂ of 14 that is too damped to count as a plasmon. The lowest zero that is sharp, or has little loss, is the plasmon at 15.57 eV.", "Up to 8 eV, the mean ε₂ of the transitions between bands has local peaks of 22 at 1.1 eV, 19 at 2.9 eV and 20 at 4.0 eV. For light polarised across c, the ε₂ of the transitions between bands is already over 1 at 0.3 eV, the lowest energy that is looked at, so no onset is given. A clear window, in which it stays under 1 just above the plasmon, is looked for only where the plasmon lies under 5 eV.", "The absorption of a small sphere of it in water has no strong, clear peak between 0.5 and 5 eV, but rises to 38 μm² per μm³ by 5 eV. The sphere's plasmon needs ε₁ near −3.5 and a small ε₂.", "From 0.31 eV to 0.91 eV the crystal is hyperbolic: ε₁ is negative for one polarisation and positive for another, and in both larger in size than ε₂. The loss matters least at 0.49 eV, where ε is −104 + 34i across c and 32 + 7.9i along c. Its lower end is set by the positive ε₁, and just beyond it ε is 7.5 + 10i along c. Its upper end is set by the negative ε₁, and just beyond it ε is −15 + 16i across c."]}, "run_times": {"this_property": ["Our DFT code, r²SCAN single point with independent-particle optics (5 atoms, 756 k-points, 35 empty bands): 5.7 min on 4 vCPUs (AMD EPYC)."]}}